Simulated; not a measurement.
{"formula": "LaRh3Si2", "space_group": "P6/mmm", "property": "Seebeck coefficient against doping and temperature", "of": {"carriers": "holes"}, "method": {"name": "Boltzmann equation at a constant relaxation time, on r²SCAN's bands with spin–orbit coupling", "program": "The DFT code and BoltzTraP2 26.3.1", "known_error": "In our tests on six undoped semimetals at 300 K, it had the wrong sign in four, and missed the measured coefficients by 9 to 177 μV/K. In later tests with the DFT code on ScAs and WSi₂, whose bands overlap by over 1 eV, it had the right signs, and missed their small coefficients by up to 7 μV/K. Our only test on a doped crystal whose bands overlap by over 0.1 eV in r²SCAN was Cu₃SbSe₄, which is really a semiconductor, and there it missed measured coefficients by up to 340 μV/K."}, "notes": ["Each mass is that of one parabolic band with as many holes and the same conductivity or Seebeck coefficient. Those are of the holes alone, and count the undoped crystal's own among them.", "The values without an axis are for grains of all orientations side by side.", "While one sign of carrier conducts, the coefficient depends on how the relaxation time changes with energy, and not on its length. The second set of values has scattering in proportion to the density of states, which in doped crystals missed measurements by more, nearly always falling short, and sometimes had the wrong sign. Among undoped semimetals it had the measured sign in CoSi, NbP, NbAs, TaAs and ScAs, but on r²SCAN's bands not in Fe₂VAl.", "Doping only moves the Fermi level in the static crystal's bands, which is crude at 10²¹ per cm³. Phonon drag and polarons are left out, and whether the crystal can be so doped or so heated isn't calculated.", "The remaining notes are on the crystal's structure and ground state.", "A real form can lie above another if it is made at high pressure or temperature. DFT can also misrank two forms, as r²SCAN puts rutile above anatase, and hcp Co above bcc."], "caution": "Some of these results are doubtful; see the notes after them.", "values": {"net_doping_per_cm3": [1e+18, 1e+19, 1e+20, 1e+21], "seebeck_coefficient_microvolt_per_K": {"300 K": [1, 1, 2, 3], "600 K": [0, 0, 0, 2], "900 K": [-2, -2, -2, -1]}, "seebeck_coefficient_with_scattering_by_density_of_states_microvolt_per_K": {"300 K": [-10, -10, -10, -10], "600 K": [-17, -17, -18, -23], "900 K": [-21, -21, -22, -28]}, "seebeck_coefficient_by_axis_microvolt_per_K": {"a": {"300 K": [-3, -3, -3, -3], "600 K": [-9, -9, -9, -9], "900 K": [-16, -16, -16, -17]}, "c": {"300 K": [3, 3, 3, 4], "600 K": [3, 3, 3, 5], "900 K": [2, 2, 2, 3]}}, "conductivity_over_relaxation_time_1e18_per_ohm_m_s": {"300 K": [460, 460, 460, 470], "600 K": [470, 470, 470, 470], "900 K": [470, 470, 470, 470]}, "conductivity_over_relaxation_time_by_axis_1e18_per_ohm_m_s": {"a": {"300 K": [160, 160, 160, 160], "600 K": [160, 160, 160, 160], "900 K": [160, 160, 160, 160]}, "c": {"300 K": [1100, 1100, 1100, 1100], "600 K": [1100, 1100, 1100, 1100], "900 K": [1100, 1100, 1100, 1100]}}, "undoped_seebeck_coefficient_microvolt_per_K": {"300 K": 1, "600 K": 0, "900 K": -2}, "undoped_seebeck_coefficient_with_scattering_by_density_of_states_microvolt_per_K": {"300 K": -10, "600 K": -17, "900 K": -21}, "undoped_seebeck_coefficient_by_axis_microvolt_per_K": {"a": {"300 K": -3, "600 K": -9, "900 K": -16}, "c": {"300 K": 3, "600 K": 3, "900 K": 2}}, "undoped_conductivity_over_relaxation_time_1e18_per_ohm_m_s": {"300 K": 460, "600 K": 470, "900 K": 470}, "undoped_conductivity_over_relaxation_time_by_axis_1e18_per_ohm_m_s": {"a": {"300 K": 160, "600 K": 160, "900 K": 160}, "c": {"300 K": 1100, "600 K": 1100, "900 K": 1100}}, "undoped_carriers_of_each_sign_per_cm3": {"300 K": 8.1e+21, "600 K": 8.1e+21, "900 K": 8.2e+21}, "fermi_level_below_the_valence_band_top_eV": {"300 K": [1.18, 1.18, 1.19, 1.25], "600 K": [1.18, 1.18, 1.18, 1.24], "900 K": [1.17, 1.17, 1.17, 1.23]}, "conductivity_mass_in_electron_masses": {"300 K": [1.1, 1.1, 1.1, 1.0], "600 K": [1.0, 1.0, 1.0, 1.0], "900 K": [1.0, 1.0, 1.0, 1.0]}, "seebeck_mass_in_electron_masses": {"300 K": [1.4, 1.4, 1.5, 1.6], "600 K": [1.0, 1.0, 1.0, 1.2], "900 K": [0.74, 0.74, 0.75, 0.79]}, "highest_power_factor_over_relaxation_time_1e10_W_per_m_K2_s": {"300 K": 0.31, "600 K": 0.19}, "doping_at_that_power_factor_per_cm3": {"300 K": 1e+21, "600 K": 1e+21}, "seebeck_coefficient_at_that_power_factor_microvolt_per_K": {"300 K": 3, "600 K": 2}, "overlap_of_these_bands_eV": 2.5}, "structure": {"cell": {"a": 5.625, "c": 3.635}, "sites": [["La", "1a", 0, 0, 0], ["Rh", "3g", 0.5, 0, 0.5], ["Si", "2c", "1/3", "2/3", 0]], "relaxed_in": "r²SCAN", "starting_structure": "a calculated one from the Materials Project"}, "ground_state": {"method": "r²SCAN", "program": "dft", "energy_above_hull_meV_per_atom": 44, "magnetic_order": "none"}, "notes_on_the_results": {"notes": ["The undoped crystal's own electrons and holes change the coefficient by 10 μV/K or more up to 10²¹ per cm³ at 300 K, up to 10²¹ at 600 K and up to 10²¹ at 900 K, and the second set's often at heavier doping and lower temperature too. Those values, of which some even have their sign reversed, hang on the overlap, and on giving electrons and holes the same relaxation time.", "The bands have an overlap of 2.50 eV, against an overlap of 2.46 eV without spin–orbit coupling. A narrow gap or an overlap can change much with the method, and these results with it. r²SCAN puts empty f bands too low and filled ones too high, so these results would be unreliable if the narrow f bands of La lay near a band edge, which this calculation doesn't tell.", "Within 0.3 eV of their top, the valence bands have maxima at a point near k = (0.33, 0.33, 0.18) (4 valleys). Here k is in the reciprocal axes of the conventional cell. Valleys with a barrier of under 15 meV between them count as one.", "BoltzTraP2 interpolated the bands from 787 k-points that symmetry leaves distinct, and misses further points in and around the overlap by about 9 meV.", "If the real crystal has a gap, even HSE06 may leave it too narrow or closed, since the structure was relaxed without one, which can move the bonds that set it.", "The undoped values hang on the overlap, and the coefficient above all on the assumption that electrons and holes have the same relaxation time. At 300 K the two sets disagree even in its sign, so the bands alone don't settle it.", "The highest power factor is sought among the dopings of 10¹⁷ to 10²¹ per cm³ that give the coefficient the carriers' own sign, and leave the Fermi level within 0.5 eV of the overlap. At 300 and 600 K it is still rising at one of those limits. At 900 K there is no such doping. At 300 and 600 K its coefficient is under 100 μV/K in size, so the carriers' own conduction of heat would leave a poor thermoelectric.", "The remaining notes are on the crystal's structure and ground state.", "The crystal lies 44 meV per atom above another structure of this formula, one from the Materials Project in space group Imma."]}, "run_times": {"this_property": ["r²SCAN+SOC single point with band energies, 4 runs (6 atoms, 768 k-points): from 11 s (bands at 48 k-points) to 24 s (bands at 263 k-points) on 16 vCPUs, summing to 74 s.", "BoltzTraP2, band interpolation and Boltzmann transport (6 atoms, 15 bands, 787 irreducible k-points): 45 s on 4 vCPUs (Intel Xeon).", "BoltzTraP2, band interpolation and search for valleys (6 atoms, 15 bands, 787 irreducible k-points): 35 s on 4 vCPUs (Intel Xeon).", "Together these used 25 vCPU-minutes."]}}